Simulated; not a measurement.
{"formula": "C9H14ClN3O3", "space_group": "P2_1", "property": "orbital make-up of the electronic states", "method": {"name": "r²SCAN+rVV10, with Löwdin's projections of the states", "program": "our DFT code", "known_error": "In our tests on 61 crystals, our DFT code and VASP agreed within 0.05 eV on a centre and 1 point on a share nine times in ten, but another choice of orbitals often changes a share by 10 to 60% of itself, and typically moves a centre by 0.1 eV, or by 0.3 for an early metal's d and 0.7 for a metal's p."}, "notes": ["Our DFT code projects the states on free atoms' orbitals, made orthogonal by Löwdin's method, and our own script averages over energy, so counts and shares are approximate.", "A shell's centre is the mean energy of the middle 80% of its filled states, over all its element's atoms, and its marks are the means around their 10% and 90% points. Its count includes its share of the bonds, so a formally empty shell has one too.", "What a shell has below the lowest energy that is counted, as in the 2s bands of N, O and F, is left out, so its count can be short.", "Energies are from the valence-band top, and states are counted down to −12 eV. A shell may have gaps between its marks, so its centre is a mean and needn't be a level. Weight in a distant band can pull a mark far out, and the centre too.", "The shares of the highest filled and the lowest empty state are means over any states that are degenerate with them. Those within 0.3 eV can differ, since a flatter band nearby can outweigh that state.", "The rest of the states lies in shells that aren't named, such as most elements' outer s, or in no orbital, as between the atoms.", "The remaining notes are on the crystal's structure and ground state.", "In a crystal of molecules, the gap in r²SCAN+rVV10 was typically 35 to 45% narrower than by G₀W₀ in our tests."], "structure": {"cell": {"a": 5.331, "b": 11.935, "c": 8.509, "beta": 105.47}, "sites": [["C", "2a", 0.0105, 0, 0.1817], ["C", "2a", 0.0139, 0.2327, 0.142], ["C", "2a", 0.0914, 0.4854, 0.4713], ["C", "2a", 0.1133, 0.5886, 0.3704], ["C", "2a", 0.1283, 0.6831, 0.7668], ["C", "2a", 0.1589, 0.1629, 0.0645], ["C", "2a", 0.2737, 0.5141, 0.6376], ["C", "2a", 0.3981, 0.618, 0.4376], ["C", "2a", 0.4708, 0.7393, 0.4233], ["H", "2a", -0.0119, 0.6572, 0.3898], ["H", "2a", 0.0124, 0.3224, 0.1256], ["H", "2a", 0.0661, 0.57, 0.2408], ["H", "2a", 0.1054, 0.9658, 0.523], ["H", "2a", 0.1692, 0.4127, 0.4221], ["H", "2a", 0.2521, 0.7308, 0.7094], ["H", "2a", 0.2484, -0.0008, 0.0249], ["H", "2a", 0.2759, 0.8084, 0.22], ["H", "2a", 0.3653, 0.4411, 0.7069], ["H", "2a", 0.3331, 0.2846, 0.9664], ["H", "2a", 0.3538, 0.7947, 0.4788], ["H", "2a", 0.3245, 0.2515, 0.511], ["H", "2a", 0.4031, 0.1475, 0.9182], ["H", "2a", 0.5151, 0.5654, 0.3787], ["O", "2a", 0.0175, 0.8985, 0.2055], ["O", "2a", 0.4374, 0.7658, 0.2568], ["O", "2a", 0.4612, 0.5878, 0.6099], ["N", "2a", 0.1281, 0.5706, 0.7443], ["N", "2a", 0.1397, 0.0503, 0.0819], ["N", "2a", 0.3065, 0.2006, 0.975], ["Cl", "2a", 0.4866, 0.9471, 0.8871]], "relaxed_in": "r²SCAN+rVV10", "starting_structure": "a measured one from the Crystallography Open Database"}, "values": {"filled_shells": {"C 2p": {"electrons_per_atom": 2.5, "centre_eV": -5.17, "lower_mark_eV": -9.0, "upper_mark_eV": -1.8}, "H 1s": {"electrons_per_atom": 0.6, "centre_eV": -5.57, "lower_mark_eV": -9.5, "upper_mark_eV": -2.0}, "O 2p": {"electrons_per_atom": 4.6, "centre_eV": -3.39, "lower_mark_eV": -7.7, "upper_mark_eV": -0.7}, "N 2p": {"electrons_per_atom": 3.4, "centre_eV": -5.54, "lower_mark_eV": -9.7, "upper_mark_eV": -0.9}, "Cl 3p": {"electrons_per_atom": 5.7, "centre_eV": -0.43, "lower_mark_eV": -0.8, "upper_mark_eV": -0.1}}, "shares_within_0.3_eV_of_the_valence_band_top_percent": {"Cl 3p": 39, "C 2p": 21, "O 2p": 19, "N 2p": 16, "H 1s": 3, "the rest": 2}, "shares_within_0.3_eV_of_the_conduction_band_bottom_percent": {"C 2p": 65, "N 2p": 28, "O 2p": 1, "H 1s": 1, "the rest": 5}, "shares_of_the_highest_filled_state_percent": {"Cl 3p": 38, "O 2p": 23, "C 2p": 19, "N 2p": 14, "H 1s": 3, "the rest": 1}, "shares_of_the_lowest_empty_state_percent": {"C 2p": 65, "N 2p": 28, "H 1s": 1, "O 2p": 1, "the rest": 5}}, "ground_state": {"method": "r²SCAN+rVV10", "program": "our DFT code", "energy_above_hull_meV_per_atom": 179, "magnetic_order": "none"}, "run_times": {"this_property": ["Our DFT code, r²SCAN+rVV10 single point with density of states (60 atoms, 45 k-points, 385-point k-mesh for the density of states): 4.3 min on 16 vCPUs (Intel Xeon)."]}}